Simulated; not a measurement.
{"formula": "TiVMo2O6", "space_group": "R3", "property": "effective masses", "method": {"name": "r²SCAN+U without spin–orbit coupling or phonons, as the bare bands' conductivity masses, averaged over each edge's carriers at 300 K", "program": "Our DFT code and BoltzTraP2 26.3.1"}, "notes": ["A carrier's mass is the harmonic mean over directions.", "The distance to the next band is the least at one k-point, among the states within 0.1 eV of the edge.", "A density-of-states mass is that of one band with both spins which would hold as many carriers.", "The moments are held in their order, which a real crystal may have lost at 300 K. Another order, even of nearly the same energy, can halve or double a heavy mass.", "These masses can depend strongly on the U, and with the same U two codes differed by a quarter in one of our tests. Real carriers in such a crystal may hop as small polarons, which are left out.", "Coordinates of k are in the reciprocal axes of the conventional cell.", "The remaining notes are on the crystal's structure and ground state.", "In r²SCAN+U, our DFT code puts Mo₂O₃, of which our lists have no measured sample, 0.2 eV per Mo below a mixture of Mo and MoO₂, with the metal at its fitted energy. VASP, whose U acts on other orbitals, puts it 0.1 eV above. So the energy of a reaction in which trivalent Mo changes its valence is unsure by a few tenths of an eV per Mo, which can bear on the energy above the hull.", "The gap in r²SCAN+U may be too narrow, but a U on Mo or W can also open a gap in a crystal that is really a metal.", "r²SCAN+U can choose the wrong magnetic order, or give one to a crystal that really has none."], "caution": "Some of these results are doubtful; see the notes after them.", "values": {"electron_mass_mₑ": 9.0, "electron_masses_by_direction_mₑ": {"in the ab plane": 8.7, "along c": 9.8}, "electron_density_of_states_mass_mₑ": 12, "effective_density_of_conduction_states_at_300_K_per_cm3": 1.1e+21, "conduction_bottom_at": "zone-boundary point k = (0, 0.5, 1)", "distance_to_the_next_conduction_band_of_its_spin_eV": 0.04, "distance_to_the_conduction_bottom_of_the_other_spin_eV": 0.21, "hole_mass_mₑ": 5.1, "hole_masses_by_direction_mₑ": {"in the ab plane": 7.2, "along c": 3.2}, "hole_density_of_states_mass_mₑ": 3.7, "effective_density_of_valence_states_at_300_K_per_cm3": 1.8e+20, "valence_top_at": "zone-boundary point k = (0, 0, 1.5)", "distance_to_the_next_valence_band_of_its_spin_eV": 0.05, "distance_to_the_valence_top_of_the_other_spin_eV": 0.82}, "structure": {"cell": {"a": 5.219, "c": 14.349}, "sites": [["Ti", "3a", 0, 0, 0], ["V", "3a", 0, 0, 0.4951], ["Mo", "3a", 0, 0, 0.3002], ["Mo", "3a", 0, 0, 0.8021], ["O", "9b", 0.0279, 0.3353, 0.0626], ["O", "9b", 0.0438, 0.6806, 0.5689]], "relaxed_in": "r²SCAN+U (U = 1.4 eV on Ti, 1 eV on V and 2.7 eV on Mo)", "starting_structure": "a calculated one from the Alexandria database"}, "ground_state": {"method": "r²SCAN+U", "program": "our DFT code", "energy_above_hull_meV_per_atom": 30, "magnetic_order": "ferrimagnetic"}, "notes_on_the_results": {"notes": ["HSE06 puts the conduction bottom near k = (0.38, −0.32, 0.13), so the electrons' masses may differ from these.", "The remaining notes are on the crystal's structure and ground state.", "The lowest calculated mixture of competing phases rests on the fitted energy of Mo, with which that metal's compounds are usually off by 0.1 eV for each of its atoms, and seldom by over 0.3. Alloys and other metal-rich compounds of Mo are left out in r²SCAN+U, and one of them might lower the mixture."], "on_the_method": {"known_error": "We have no test on magnets or on bands as narrow as its electrons' and holes', whose masses depend strongly on the functional and the U, and whose real carriers often hop as small polarons."}}, "run_times": {"this_property": ["Our DFT code, r²SCAN+U single point with band energies, 5 runs (10 atoms, 392 k-points, spin-polarised): from 12 s (bands at 3 k-points) to 34 s (bands at 320 k-points) on 16 vCPUs (AMD EPYC), summing to 2.1 min.", "BoltzTraP2, band interpolation and Boltzmann transport (10 atoms, 9 bands, 344 irreducible k-points): 12 s on 4 vCPUs (AMD EPYC).", "Together these used 34 vCPU-minutes."]}}